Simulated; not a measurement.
{"formula": "K2Hg3Ge2S8", "space_group": "C2", "property": "lattice thermal conductivity", "of": {"temperature_K": 300}, "method": {"name": "the phonons' Boltzmann equation with three-phonon, four-phonon and isotope scattering, and wave-like tunnelling between branches, on forces from r²SCAN+rVV10", "program": "The DFT code, phono3py 4.13 and FourPhonon 1.3, with our own scripts for the force constants", "known_error": "In our test of r²SCAN near 300 K on 44 crystals that are bonded in three dimensions, it lay typically 13% above single crystals' measured values and 50% above polycrystals', and one in ten was off by a factor of 2."}, "notes": ["The conductivity is a mean over directions, for the perfect lattice as it is at 0 K, whether or not that survives to this temperature.", "The force constants were fitted to the forces in 142 randomly displaced supercells, with Born charges found by perturbation theory with r²SCAN.", "The strongest bonds set the cubic forces' share, which says little of a loosely held atom.", "The carriers' medians are weighted by the heat that each mode carries, and that of the free path needn't be the product of the other two. These medians follow whichever modes still carry the heat, so more scattering can raise them.", "Branches are counted from the lowest at each wavevector.", "The phonons' mesh has 686 wavevectors, and a listed mode's share of the heat is that of all its equivalent wavevectors together. The modes nearest Γ also stand for the longer waves that the mesh misses, so their shares, and those of the lowest frequencies, depend on the mesh.", "Tunnelling between branches is in the conductivity, and is left out of the shares of the heat and of the medians.", "An element's sites are numbered in the order in which the structure lists them.", "Wavevectors q are in the reciprocal axes of the conventional cell.", "The values leave out spin–orbit coupling.", "The remaining notes are on the crystal's structure and ground state.", "The gap in r²SCAN+rVV10 is typically 20 to 30% too narrow, by our tests."], "values": {"conductivity_W_per_m_K": 0.82, "conductivity_by_axis_W_per_m_K": {"a": 0.94, "b": 0.64, "c": 0.87}, "principal_conductivities_W_per_m_K": [0.64, 0.79, 1.0], "isotopically_pure_conductivity_W_per_m_K": 0.82, "conductivity_in_100_nm_grains_W_per_m_K": 0.65, "conductivity_by_axis_within_one_100_nm_grain_W_per_m_K": {"a": 0.73, "b": 0.48, "c": 0.71}, "frequency_below_which_heat_is_carried_in_100_nm_grains_cm-1": {"50%": 28, "90%": 101}, "percent_of_heat_by_the_lowest_three_branches_in_100_nm_grains": 58, "lattice_thermal_diffusivity_mm2_per_s": 0.55, "isochoric_heat_capacity_MJ_per_m3_K": 1.48, "heat_carriers": {"median_free_path_nm": 21, "median_speed_km_per_s": 1.4, "median_lifetime_ps": 16, "percent_of_heat_capacity_that_carries_half_the_heat": 0.59}, "frequency_below_which_heat_is_carried_cm-1": {"50%": 22, "90%": 91}, "percent_of_heat_by_frequency_cm-1": {"0 to 20": 42, "20 to 40": 29, "40 to 60": 9, "60 to 80": 6, "80 to 100": 6, "100 to 120": 2, "120 to 140": 3, "over 140": 3}, "percent_of_heat_by_branch": {"1": 23, "2": 25, "3": 19, "4": 2, "5": 2, "6": 2, "7 to 45": 27}, "modes_that_carry_the_most_heat": [{"branch": 2, "at": "q = (1/7, 0, 0)", "equivalent_wavevectors": 2, "frequency_cm-1": 9, "speed_km_per_s": 1.8, "lifetime_ps": 110, "percent_of_heat": 2.8}, {"branch": 3, "at": "q = (1/7, 1/7, 0)", "equivalent_wavevectors": 4, "frequency_cm-1": 22, "speed_km_per_s": 2.6, "lifetime_ps": 25, "percent_of_heat": 2.5}, {"branch": 3, "at": "q = (0, 0, 1/7)", "equivalent_wavevectors": 2, "frequency_cm-1": 16, "speed_km_per_s": 3.2, "lifetime_ps": 30, "percent_of_heat": 2.4}, {"branch": 2, "at": "q = (0, 1/7, 0)", "equivalent_wavevectors": 2, "frequency_cm-1": 9, "speed_km_per_s": 1.5, "lifetime_ps": 110, "percent_of_heat": 2.4}, {"branch": 3, "at": "q = (0, 1/7, 1/7)", "equivalent_wavevectors": 4, "frequency_cm-1": 22, "speed_km_per_s": 2.5, "lifetime_ps": 22, "percent_of_heat": 2.2}, {"branch": 3, "at": "q = (1/7, 0, 0)", "equivalent_wavevectors": 2, "frequency_cm-1": 14, "speed_km_per_s": 2.9, "lifetime_ps": 33, "percent_of_heat": 2.1}, {"branch": 3, "at": "q = (0, 1/7, 0)", "equivalent_wavevectors": 2, "frequency_cm-1": 15, "speed_km_per_s": 2.4, "lifetime_ps": 36, "percent_of_heat": 2.0}, {"branch": 1, "at": "q = (0, 0, 1/7)", "equivalent_wavevectors": 2, "frequency_cm-1": 7, "speed_km_per_s": 1.5, "lifetime_ps": 100, "percent_of_heat": 1.9}], "heat_capacity_weighted_anharmonic_linewidth_percent_of_frequency": 3.4, "cubic_forces_at_classical_thermal_displacements_percent_of_harmonic": 20, "four_phonon_percent_of_heat_carrying_phonons_scattering": 13, "tunnelling_percent_of_conductivity": 18}, "structure": {"cell": {"a": 9.722, "b": 8.187, "c": 9.668, "beta": 93.86}, "sites": [["K", "4c", 0.2244, 0, 0.737], ["Hg", "2a", 0, 0.324, 0], ["Hg", "2a", 0, 0.8099, 0], ["Hg", "2b", 0, 0.6384, 0.5], ["Ge", "4c", 0.235, 0.4973, 0.7664], ["S", "4c", 0.0411, 0.3506, 0.7548], ["S", "4c", 0.0761, 0.8428, 0.2424], ["S", "4c", 0.2374, 0.6429, 0.5698], ["S", "4c", 0.2503, 0.1453, 0.0466]], "relaxed_in": "r²SCAN+rVV10", "starting_structure": "a measured one from the Crystallography Open Database"}, "ground_state": {"method": "r²SCAN+rVV10", "program": "dft", "energy_above_hull_meV_per_atom": 0, "magnetic_order": "none"}, "notes_on_the_results": {"notes": ["The direction of the lowest principal value lies along b.", "The conductivity would be 13% higher without four-phonon scattering, and unchanged in the relaxation-time approximation.", "Our own correction for the longest sound waves, which phono3py's mesh samples poorly, gives 12% of the conductivity.", "The grains' walls are taken to scatter every phonon. The conductivity in grains includes 0.15 W/(m K) of tunnelling, which was calculated again with the walls' scattering added to the modes' widths. The values by axis within one grain include tunnelling.", "Tunnelling isn't calculated again for the mean values without four-phonon scattering and with one isotope of each element, but is held at 0.15 W/(m K).", "By the fitted force constants, the lowest optical mode at Γ is 35 cm⁻¹, moving the atoms mostly along b, with 95% of its kinetic energy on Hg (50% on Hg2 and 45% on Hg1); and the lowest mode of the waves that double the cell, at q = (0, 0, 1/2), is 19 cm⁻¹, moving the atoms mostly along b, with 65% of its kinetic energy on Hg (34% on Hg2 and 30% on Hg1), 19% on S and 12% on Ge. Under 40 cm⁻¹ the fit can be off by tens of cm⁻¹, and can hide a weak instability. A mode can be low because its atoms are heavy, so these shares needn't show which atom is held most loosely.", "A separate calculation of its harmonic spectrum, by frozen waves, found no imaginary mode at its own wavevectors."]}, "run_times": {"this_property": ["Drawing of randomly displaced supercells: 2 s on 4 vCPUs (AMD EPYC).", "r²SCAN+rVV10 single point, 146 runs: from 8 s (45 atoms, 6 k-points) to 40 s (75 atoms, 12 k-points) on 16 vCPUs, summing to 39 min.", "r²SCAN DFPT permittivity and Born charges with their ground state (15 atoms, 48 k-points, further k-points of its own for the field's response): 45 s on 16 vCPUs (AMD EPYC).", "phono3py and FourPhonon, phonon Boltzmann transport with three-phonon scattering and randomly sampled four-phonon processes, after a fit of force constants to given forces (15 atoms, 686 three-phonon q-points): 11 min on 16 vCPUs (AMD EPYC).", "Together these used 14 vCPU-hours."]}}